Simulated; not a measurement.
{"formula": "Ba2ZnWO6", "space_group": "Fm-3m", "property": "relaxed structure and ground state", "method": {"name": "optB88-vdW", "program": "VASP 6.6.1", "in_general": "The crystal is relaxed with density functional theory in VASP, a plane-wave PAW code, using optB88-vdW, a nonlocal van der Waals functional, with spin. DFT starts from a learned potential's guess (PET-MAD or PET-OMat) where that lies near the starting structure, and from the starting structure too where the guess goes far. A few collinear magnetic orders are tried wherever a moment survives, and the relaxation keeps the starting symmetry unless such an order lowers it. All this is at 0 K, for perfectly ordered crystals, without zero-point energy, spin–orbit coupling or a Hubbard U. VASP gives the energies, forces and stresses, and our own optimiser moves the atoms and the cell, with the stress corrected for the finite cutoff."}, "values": {"volume_Å3_per_atom": 13.6, "density_g_per_cm3": 7.57, "formation_energy_eV_per_atom": -2.748, "band_gap_eV": 3.04, "least_direct_gap_eV": 3.11, "magnetic_order": "none"}, "structure": {"cell": {"a": 8.164}, "sites": [["Ba", "8c", 0.25, 0.25, 0.25], ["Zn", "4a", 0, 0, 0], ["W", "4b", 0.5, 0.5, 0.5], ["O", "24e", 0.2623, 0, 0]], "relaxed_in": "optB88-vdW", "starting_structure": "a calculated one from the Materials Project", "before_relaxation": {"space_group": "Fm-3m", "cell": {"a": 8.261}, "sites": [["Ba", "8c", 0.25, 0.25, 0.25], ["Zn", "4a", 0, 0, 0], ["W", "4b", 0.5, 0.5, 0.5], ["O", "24e", 0.2623, 0, 0]]}}, "notes_on_the_results": {"notes": ["Relaxed Ba₂ZnWO₆: space group Fm-3m, 10 atoms in the primitive cell, 13.60 Å³ per atom, 7.57 g/cm³", "Neighbours: Ba has 12 O at 2.89 Å [BaO₁₂ cuboctahedron]. Zn has 6 O at 2.14 Å [ZnO₆ octahedron]. W has 6 O at 1.94 Å [WO₆ octahedron]. O has 1 W at 1.94 Å, 1 Zn at 2.14 Å (W–O–Zn 180°) and 4 Ba at 2.89 Å. The shortest Ba–Zn distance is 3.54 Å and Ba–W 3.54 Å.", "Formation energy: −2.748 eV per atom, from bcc Ba (space group Im-3m), hcp Zn (space group P6_3/mmc), bcc W (space group Im-3m) and O₂ molecules.", "Magnetism: no moments survive from a start with parallel spins.", "Band gap (optB88-vdW): 3.04 eV, indirect, from a point near k = (0.44, 0.44, 0.05) to X. The least direct gap is 3.11 eV, at X. Here k is in the reciprocal axes of the conventional cell."]}, "run_times": {"this_calculation": ["VASP, optB88-vdW single point, 2 runs (10 atoms): 39 s (4×4×4 k-mesh, spin-polarised, light settings) and 45 s (5×5×5 k-mesh) on 16 vCPUs.", "The learned potential PET-OMat, finite-difference Hessian to precondition DFT's relaxation (10 atoms): 8 s on 4 vCPUs (AMD EPYC).", "VASP, optB88-vdW relaxation (10 atoms, 4×4×4 k-mesh, 3 steps): 84 s on 16 vCPUs (Intel Xeon).", "VASP, optB88-vdW single point with band energies (10 atoms, 4×4×4 k-mesh, bands at 74 k-points): 1.7 min on 16 vCPUs (Intel Xeon).", "Together these used 72 vCPU-minutes."]}}